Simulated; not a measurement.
{"formula": "CoZnGe", "space_group": "P4/nmm", "property": "optical response and colour of a metal", "method": {"name": "r²SCAN", "program": "dft", "known_error": "In our tests on 21 metals, its reflectance near 633 nm missed the measured one by 4 percentage points in the median, but by 19 to 28 in copper, TiN and AuAl₂, and in an earlier test by 38 in VN."}, "notes": ["The spectrum is that of independent particles, without local fields or spin–orbit coupling. The free electrons' damping isn't calculated, but taken as 0.1 eV. The transitions between bands are smeared by 0.1 eV, and their lifetimes, which would smooth peaks and dips, are left out.", "A reflectance is a flat surface's at normal incidence, and the colour is that of its mirror reflection in daylight. They and ε are means over polarisations. The film is free-standing and has that mean ε, and the sunlight is AM1.5G. The sphere is far smaller than the wavelength, and a value for a range is a mean over photon energy. The dip is the lowest clear local minimum from 390 to 750 nm, and its place is only rough.", "The lowest plasmon is taken as the first energy at which ε₁ rises through zero with an ε₂ under 2, or under 5 if that zero is sharp. The strongest peak of energy loss can lie far higher. Over 8 eV ε₁ often grazes zero, so the plasmon can be many eV wide, and another zero could have counted. Its energy hasn't been tested against measurement.", "The remaining notes are on the crystal's structure and ground state.", "r²SCAN puts the magnetic metals Cr, Fe and Co too low in energy beside many of their compounds, so one that has been made can seem unstable, most of all where that element is among its competing phases."], "values": {"unscreened_plasma_energy_of_free_electrons_eV": 4.84, "least_unscreened_plasma_energy_over_polarisations_eV": 4.77, "polarisation_of_plasmon_and_onset": "none, as they are those of the mean ε", "lowest_plasmon_eV": 16.66, "interband_onset_eV": null, "reflectance_percent": {"450 nm": 49, "550 nm": 41, "633 nm": 42, "650 nm": 44}, "permittivity_at_633_nm": {"ε1": 2.2, "ε2": 13}, "dip_in_reflectance": {"wavelength_nm": 580, "reflectance_percent": 40}, "interband_ε2": {"0.5 eV": 21, "0.75 eV": 18, "1 eV": 21, "1.25 eV": 21, "1.5 eV": 21, "2 eV": 13, "3 eV": 16, "5 eV": 11}, "colour_CIELAB": {"L*": 71, "a*": 2, "b*": -7, "C*": 7}, "sunlight_absorbed_by_an_opaque_piece_percent": 47, "daylight_through_a_10_nm_film_percent": 32, "width_of_hyperbolic_range_eV": 0.0, "absorption_of_a_small_sphere_in_water_um2_per_um3": {"400 to 700 nm": 13, "700 to 1350 nm": 6.8}, "mean_interband_ε2_from_800_to_2500_nm": 20}, "structure": {"origin_choice": 2, "cell": {"a": 3.805, "c": 5.678}, "sites": [["Co", "2a", 0.75, 0.25, 0], ["Zn", "2c", 0.25, 0.25, 0.2995], ["Ge", "2c", 0.25, 0.25, 0.7426]], "relaxed_in": "r²SCAN", "starting_structure": "a calculated one from the Alexandria database"}, "ground_state": {"method": "r²SCAN", "program": "dft", "energy_above_hull_meV_per_atom": 37, "magnetic_order": "none"}, "notes_on_the_results": {"notes": ["The free electrons' plasma energy is 4.84 eV (4.9 across c and 4.8 along c). The mean ε₁ first rises through zero at 1.02 eV, but with an ε₂ of 24 that is too damped to count as a plasmon. The lowest zero that is sharp, or has little loss, is the plasmon at 16.66 eV.", "Up to 8 eV, the mean ε₂ of the transitions between bands has local peaks of 23 at 1.2 eV and 18 at 3.5 eV. It is already over 1 at 0.3 eV, the lowest energy that is looked at, so no onset is given. A clear window, in which it stays under 1 just above the plasmon, is looked for only where the plasmon lies under 5 eV.", "At 633 nm, by axis, ε is 1.8 + 17i across c and 3.1 + 6.6i along c. Depending on the polarisation, it reflects 49% across c and 29% along c, a contrast of 20 points.", "Between 0.5 and 5 eV, a small sphere of it in water absorbs with its most prominent peak at 1.84 eV, where its cross-section for each volume is 14 μm² per μm³ and ε is 0.15 + 7.4i for the polarisation that absorbs most. By 5 eV that cross-section has risen further, to 47. The sphere's plasmon needs ε₁ near −3.5 and a small ε₂.", "From 0.92 eV to 1.83 eV, ε₁ is negative for one polarisation and positive for another, and that is the widest of several such stretches. But to count as hyperbolic it has to be larger in size than ε₂ in both, and no such range is 0.05 eV wide. Within that stretch it comes nearest at 1.36 eV, where ε is 6.3 + 24i across c and −6.8 + 19i along c."]}, "run_times": {"this_property": ["r²SCAN single point with independent-particle optics (6 atoms, 720 k-points, 180-point k-mesh for the optics, 81 bands, k·p interpolation between the k-points): 41 s on 4 vCPUs (AMD EPYC)."]}}